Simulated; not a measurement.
{"series": "Au in place of Al at the dislocations of AlSb", "what_changes": "the dislocation", "about": "These values are gathered from the members' own records, and the series may have further members that aren't given here. A pair of members is compared in the methods that have both. The methods disagree on it if two put it in opposite orders, each by more than any stated margin, and it's otherwise too close to tell if one is within that margin. Signs are counted likewise. A percentage is null where the mean size is within the margin. Agreement between methods doesn't show that they're right.", "quantities": [{"quantity": "the binding energy at the best place found, with the Fermi level at mid-gap unless a note says otherwise, in eV (positive for attraction)", "methods_and_checks": ["Plane-wave PAW DFT, on periodic arrays of dislocations 1 to 4 nm apart. r²SCAN relaxed the structures, and the other methods are single points. This kind of calculation missed its small check against measurements. In Si, r²SCAN binds neutral O 44% and neutral B 90% more strongly than measured, and neutral Au 53% more weakly, though measurements average over sites. A weaker check of sites, mostly against images of nitride alloys, passed with 9 of 10: in eight cases in GaN, AlN and diamond (four from one experiment) r²SCAN puts the solute on the observed side of the core, as its size alone would, and in GaN it picks the dislocation that gathers more Al, but not the one that gathers more Mg. Binding energies in other hosts, and the charge levels, are unchecked."], "members": [{"member": "30° Shockley partial (Al core)", "note": "Its charge is 0 at the core and −2 in the perfect crystal.", "r²SCAN": 0.83, "HSE06": 0.83, "dielectric-dependent r²SCAN hybrid": 0.85}, {"member": "30° Shockley partial (Sb core)", "note": "Its charge is −1 at the core and −2 in the perfect crystal. Its record lists doubts.", "r²SCAN": 0.79, "HSE06": 0.78, "dielectric-dependent r²SCAN hybrid": 0.8}, {"member": "90° Shockley partial (Al core; double period)", "note": "Its charge is 0 at the core and −2 in the perfect crystal.", "r²SCAN": 1.06, "HSE06": 1.07, "dielectric-dependent r²SCAN hybrid": 1.09}, {"member": "90° Shockley partial (Sb core; double period)", "note": "Its charge is −2 at the core and −1 in the perfect crystal. Its Fermi level is 40% of the way up the gap. Its record lists doubts."}]}]}